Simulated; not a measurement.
{"formula": "YCo2Al3", "space_group": "Imma", "property": "magnetic ground state among collinear orders", "method": {"name": "r²SCAN", "program": "dft", "known_error": "On metals of V to Ni other than oxides and halides in our tests, it told rightly whether a magnet has a net moment or is an antiferromagnet in 82 of 96, made strong magnets' net moments 14% too large on average, and gave moments to 13 of 22 that have no magnetic order. Its competing phases and elements may have used any of our builds. Put on one zero, their energies agreed within 0.13 meV per atom in nine of ten, but about one magnetic run in fifty ended in another state."}, "notes": ["The moments are spins alone, and a site's is that within a sphere whose radius is about 0.4 of its atom's shortest bond.", "Moments that are too large can reverse the polarisation's sign, as they do in iron.", "r²SCAN puts the magnetic metals Cr, Fe and Co too low in energy beside many of their compounds, so one that has been made can seem unstable, most of all where that element is among its competing phases.", "In our tests r²SCAN made most magnetic metals' net moments too large, a few by over half. A weak moment can be several times too large, and even a large one may not be real."], "caution": "Some of these results are doubtful; see the notes after them.", "values": {"magnetic_order": "ferromagnetic", "kind_of_order_is_decided_in_this_method": false, "net_moment_μB_per_formula_unit": 2.71, "magnetisation_T": 0.33, "site_moments_μB": {"Y": 0.05, "Co": 1.31}, "spin_polarisation_at_fermi_level_percent": -27, "list_of_orders_from_another_structure_or_filling": [{"order": "spins opposed in 1/3 of the Co–Co pairs at 3.03 Å and none at 3.95 Å", "energy_meV_per_magnetic_atom": -4.1}, {"order": "spins opposed in 1/3 of the Co–Co pairs at 3.03 Å and half at 3.95 Å", "energy_meV_per_magnetic_atom": -1.1}, {"order": "parallel spins", "energy_meV_per_magnetic_atom": 0}, {"order": "spins opposed in all of the Co–Co pairs at 3.03 Å and all at 3.95 Å (1.0 μB on Co)", "energy_meV_per_magnetic_atom": 4.4}]}, "structure": {"cell": {"a": 7.954, "b": 9.163, "c": 5.228}, "sites": [["Y", "4e", 0, 0.25, 0.7386], ["Co", "8h", 0, 0.078, 0.2266], ["Al", "4c", 0.25, 0.25, 0.25], ["Al", "8f", 0.2568, 0, 0]], "relaxed_in": "r²SCAN", "starting_structure": "a calculated one from the Alexandria database"}, "ground_state": {"method": "r²SCAN", "program": "dft", "energy_above_hull_meV_per_atom": 78}, "notes_on_the_results": {"notes": ["By their coarse meshes of k-points, the list's energies can be several meV off.", "The runs in the list of orders had another structure, spin state or filling of the orbitals than the ground state, so their energies don't measure the coupling of its spins.", "The polarisation is averaged over about 0.1 eV, and is negative since it favours the minority spin.", "The crystal's relaxation began in space group P6/mmm with 6 atoms in the primitive cell, and didn't keep that symmetry.", "Another structure of this formula, one built by analogy with a form of YNi₂Al₃, in space group P6/mmm, lies 20 meV per atom below the crystal.", "The magnetic order is undecided, since an order that lay near or below parallel spins in rougher runs has no final run on this structure. The values are for the lowest that has one.", "This is the lowest state found from ten collinear starts. The list's distances and energies, per Co, are from rougher runs with fewer k-points, on the structure to which parallel spins first relaxed. With the two compared states relaxed and with the full k-points, the best other state (spins opposed in 1/3 of the pairs at 3.03 Å and half at 3.95 Å) lies 22 meV per Co higher. The list leaves out further states, from +15.3 up.", "Parallel spins gain 44 meV per Co by a distortion that changes the crystal's symmetry, to which an opposed order led.", "Another order, which lay 4.1 meV per Co below parallel spins in the rougher runs, has no final run on this state's structure. So their lead may be smaller."]}}